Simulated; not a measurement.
{"formula": "Li5ReO5", "space_group": "C2/m", "property": "relaxed structure and formation energy", "method": {"name": "r²SCAN", "program": "dft", "known_error": "On oxides and halides in our tests, it missed measured formation enthalpies by 0.07 eV per atom and volumes by 1% on average. Its competing phases and elements may have used any of our builds. Put on one zero, their energies agreed within 0.13 meV per atom in nine of ten, but about one magnetic run in fifty ended in another state."}, "notes": ["A learned potential took the relaxation's first steps, and DFT finished it. No distortion of lower symmetry was looked for, except any that an order of spins or orbitals brings, so the crystal may be unstable against one.", "The values with spin–orbit coupling rest on a further run, with no atom moved and the spins started along c. All the others leave it out.", "The hull is built from a list of measured and predicted phases of these elements, in the same method. Most of those were relaxed by a learned potential and then loosely by DFT, which in a few left the potential's cell as it was.", "In our tests the cohesive energies of 22 transition metals missed by 0.4 eV per atom on average, and a compound carries its elements' errors in proportion.", "A label such as Li1 counts that element's sites, in the structure's order.", "The formation energy is relative to bcc Li, hcp Re and O₂ molecules.", "Our list of phases has no other structure of this formula, so none was compared.", "Its gap is called direct or indirect in the zone of the magnetic cell, which is twice as large as the crystal's primitive cell and folds its bands.", "Its two gaps alone don't show whether spin–orbit coupling has inverted the bands.", "The magnetic orders were compared without spin–orbit coupling, which is strong on Re, and can change which is lowest.", "r²SCAN can choose the wrong magnetic order, or give one to a crystal that really has none."], "caution": "Some of these results are doubtful; see the notes after them.", "values": {"formation_energy_eV_per_atom": -2.016, "energy_above_hull_meV_per_atom": 41, "cohesive_energy_eV_per_atom": 4.71, "band_gap_eV": 0.18, "gap_is_direct": false, "least_direct_gap_eV": 0.25, "density_g_per_cm3": 4.86, "volume_Å3_per_atom": 9.34, "magnetic_order": "antiferromagnetic", "kind_of_order_is_decided_in_this_method": true, "net_moment_μB_per_formula_unit": 0.0, "formation_energy_with_spin_orbit_eV_per_atom": -2.015, "band_gap_with_spin_orbit_eV": 0.28, "dimensions_of_bonding": 3, "is_polar": false, "nearest_neighbours_Å": {"Li–O": 1.93, "Re–O": 1.95}, "neighbours": {"Li1": "4 O (2 at 1.95 and 2 at 2.07 Å) [LiO₄ square, angles 86 to 94°]", "Li2": "5 O (4 at 1.93 to 2.03 and 1 at 2.32 Å) [LiO₅ square pyramid]", "Li3": "5 O at 1.97 to 2.19 Å [LiO₅ square pyramid]", "Re": "6 O (2 at 1.95, 2 at 1.96 and 2 at 1.97 Å) [ReO₆ octahedron]", "O1": "2 Re at 1.97 Å (180° apart) and 4 Li (2 at 2.19 and 2 at 2.32 Å)", "O2": "5 Li at 1.93 to 2.01 Å and 1 Re at 1.96 Å", "O3": "1 Re at 1.95 Å and 5 Li (1 at 1.97, 2 at 2.03 and 2 at 2.07 Å)"}, "shortest_distances_of_other_pairs_Å": {"Li–Li": 2.57, "Li–Re": 2.84, "Re–Re": 3.94}, "lowest_mixture_of_other_formulas": [{"formula": "Li5ReO6", "space_group": "C2/m", "share_of_atoms": 0.779, "formation_energy_eV_per_atom": -2.145, "structure_is_from": "the Materials Project"}, {"formula": "Li2O", "space_group": "Fm-3m", "share_of_atoms": 0.195, "formation_energy_eV_per_atom": -1.982, "structure_is_from": "the Materials Project"}, {"formula": "Re", "share_of_atoms": 0.026}], "energy_above_that_mixture_meV_per_atom": 41}, "structure": {"cell": {"a": 9.588, "b": 3.944, "c": 5.729, "beta": 108.44}, "sites": [["Li", "2a", 0, 0, 0], ["Li", "4i", 0.2911, 0, 0.1578], ["Li", "4i", 0.3113, 0, 0.6377], ["Re", "2c", 0, 0, 0.5], ["O", "2d", 0, 0.5, 0.5], ["O", "4i", 0.1465, 0, 0.3268], ["O", "4i", 0.155, 0, 0.8182]], "relaxed_in": "r²SCAN", "before_relaxation": {"source": "a calculated one from the Open Quantum Materials Database", "space_group": "C2/m", "cell": {"a": 9.69, "b": 3.882, "c": 5.778, "beta": 108.43}, "sites": [["Li", "2a", 0, 0, 0], ["Li", "4i", 0.2896, 0, 0.1541], ["Li", "4i", 0.3072, 0, 0.6412], ["Re", "2c", 0, 0, 0.5], ["O", "2d", 0, 0.5, 0.5], ["O", "4i", 0.1472, 0, 0.3243], ["O", "4i", 0.1544, 0, 0.821]]}}, "notes_on_the_results": {"notes": ["Through its 4 O, Li1 shares edges with 2 Li and 2 Re, and corners with 12 Li (Li–O–Li 99 to 180°). Through its 5 O, Li2 shares edges with 6 Li and 2 Re, and corners with 7 Li (Li–O–Li 98 to 180°) and 2 Re. Through its 5 O, Li3 shares edges with 5 Li and 3 Re, and corners with 9 Li (Li–O–Li 98 to 180°). Through its 6 O, Re shares edges with 12 Li, and corners with 4 Li and 2 Re (Re–O–Re 180°).", "The relaxed crystal is itself among the listed phases, one from OQMD.", "Against the structure on which the magnetic orders were first compared, the lowest one's relaxation strains the crystal by up to 2.5% and shifts atoms by up to 0.09 Å.", "Without a U, the gap in r²SCAN of a compound with moments on an open d shell can be several times too narrow."]}, "run_times": {"relaxation_and_ground_state": ["The learned potential PET-MAD, first guess at the structure, which DFT may not use (11 atoms): 7 s on 4 vCPUs (AMD EPYC).", "r²SCAN single point, 2 runs (11 atoms): 5 s (100 k-points, spin-polarised) and 6 s (288 k-points, light settings) on 4 vCPUs.", "r²SCAN single point, 11 runs (spin-polarised): from 6 s (11 atoms, 288 k-points, light settings) to 32 s (22 atoms, 432 k-points) on 16 vCPUs (Intel Xeon), summing to 2.3 min.", "r²SCAN relaxation, 5 runs (spin-polarised): from 16 s (11 atoms, 392 k-points, 6 steps) to 39 s (22 atoms, 210 k-points, 8 steps) on 16 vCPUs (Intel Xeon), summing to 2.2 min.", "r²SCAN single point with band energies, 4 runs (22 atoms, spin-polarised): from 10 s (64 k-points, bands at 13 k-points) to 26 s (200 k-points, bands at 323 k-points) on 16 vCPUs (Intel Xeon), summing to 78 s.", "r²SCAN+SOC single point with band energies, 2 runs (22 atoms, 64 k-points): 28 s (bands at 13 k-points) and 30 s (with a search for the band edges over many further k-points) on 16 vCPUs (Intel Xeon).", "Together these used 1.8 vCPU-hours."]}}